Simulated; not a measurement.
{"formula": "Cs3RbCr2Br9", "space_group": "P-3m1", "property": "band gap", "method": {"name": "HSE06, without phonons or spin–orbit coupling", "program": "dft", "known_error": "In our tests on 44 magnetic insulators of 3d metals, HSE06 missed the measured gap, mostly an edge of absorption, by 0.7 eV on average, and was usually too wide."}, "notes": ["HSE06 can hold up moments and open a false gap in a compound that is really a metal, as many with one d electron or a mixed valence are.", "The remaining notes are on the crystal's structure and ground state.", "r²SCAN+U+rVV10 can choose the wrong magnetic order, or give one to a crystal that really has none."], "caution": "The crystal's structure or ground state is in some doubt; see the notes after the results.", "structure": {"cell": {"a": 7.623, "c": 10.318}, "sites": [["Cs", "1a", 0, 0, 0], ["Cs", "2d", "1/3", "2/3", 0.2983], ["Rb", "1b", 0, 0, 0.5], ["Cr", "2d", "1/3", "2/3", 0.8509], ["Br", "3e", 0.5, 0, 0], ["Br", "6i", 0.1759, 0.8241, 0.7135]], "relaxed_in": "r²SCAN+U+rVV10 (U = 1 eV on Cr)", "starting_structure": "a calculated one from the Alexandria database"}, "values": {"band_gap_eV": 0.45, "gap_type": "direct", "valence_top_at": "L", "conduction_bottom_at": "L", "least_direct_gap_eV": 0.45, "sizes_of_the_largest_moments_within_atomic_spheres_μB": {"Cr": 3.27}}, "ground_state": {"method": "r²SCAN+U+rVV10", "program": "dft", "energy_above_hull_meV_per_atom": 59, "band_gap_eV": 0.25, "magnetic_order": "ferromagnetic", "kind_of_order_is_decided_in_this_method": false}, "notes_on_the_results": {"notes": ["Both edges belong to the majority spin.", "The remaining notes are on the crystal's structure and ground state.", "The magnetic order is undecided, since an order that lay near or below parallel spins in rougher runs has no final run on this structure.", "A distortion to a lower symmetry strains the crystal by up to 1.2% and shifts atoms by up to 0.04 Å, which is averaged out in the structure that is given."]}, "run_times": {"this_property": ["HSE06 single point with band energies, 3 runs (15 atoms, 18 k-points, spin-polarised): from 32 s to 41 s (both of those: bands at 10 k-points) on 32 vCPUs (Intel Xeon), summing to 1.9 min.", "PBEsol+U single point, 2 runs (15 atoms, 8 k-points, spin-polarised): 6 s each on 4 vCPUs (AMD EPYC).", "PBEsol+U search for the lowest filling of the orbitals (15 atoms, 8 k-points, spin-polarised, light settings): 26 s on 4 vCPUs (AMD EPYC).", "Together these used 62 vCPU-minutes."]}}